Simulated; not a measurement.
{"title": "The resistivity that dilute Rh adds to NiSi", "method": "Plane-wave PAW DFT in our DFT code, at 570 eV with a Fermi–Dirac smearing of 0.1 eV. In a small cell of 64 sites, r²SCAN relaxed each defect from one or more shaken starts with no symmetry, and the lowest end was searched for lower electronic and magnetic states in each functional but LAK, which is run without spin, and only where r²SCAN finds no moment. A moment that gains under 0.01 eV is dropped. That form, and up to two within 0.2 eV of it, were then relaxed with their symmetry held in a large cell of 192 sites at the crystal's own lattice, which chose between them. The resistivity is that of a lone defect in the infinite metal, to all orders in the large cell's self-consistent potential (on 3×3×3 k-points), and is averaged over its equivalent sites and orientations. One at.% is one defect for each 100 of the crystal's atoms. PBEsol, RPBE and LAK take the same structure, scaled to their own volume of the crystal. It's the cold, dilute limit, with no phonons, clusters or Kondo effect, and with no spin–orbit coupling unless that is named.", "our tests": "In our r²SCAN tests on about ten symmetric defects in six good metals, a denser mesh or a smearing of 0.04 eV changed the resistivity by at most 2%, and a cell of half the size by at most 4% (or 5% for one very weak scatterer). On 28 impurities' places, about twice as many fresh starts of the same kinds found nothing lower by more than about 0.01 eV, but other kinds of start often did. The functionals' spread is no bound on the error. Where H, B, C, N, O, F, P, S, Cl or Ar stands for a host atom, it was also searched from farther off that site. That found a lower form or pair at about one site in five, as their records say. Other guests had that search only in a few roomy hosts. About 600 of the searched sites also had a wider search in VASP, which led to a still lower form or pair at about 4% of them, so some of the rest probably have one too.", "lab check": "This method passed its lab check on elemental metals. The main method differed from the measured residual resistivities of 67 solutes and vacancies, in 12 elemental metals, by 30% on average, where our limit for passing is 35%. The 6 vacancies were off by a factor of 1.6 on average (5 too high), and the 12 solutes in cobalt by a factor of 1.6 on average (11 too low). The worst was a magnetic solute, too low by a factor of 4.9 in r²SCAN, but within a quarter in three other functionals. The main method differed from 6 less certain values, among them Ru's only two, by a factor of 2.3 on average. We found no measurement for Rh, Ir or a compound.", "host": {"formula": "NiSi", "structure": "MnP type", "space group": "Pnma (62)", "a, b and c in r²SCAN, Å": [5.112, 3.343, 5.573]}, "defects": [{"defect": "Rh on the Ni site", "the added resistivity in the dilute limit, in µΩ·cm per at.%, as a mean over directions": {"r²SCAN": 3.41, "PBEsol": 3.32, "RPBE": 3.3, "LAK": 3.53}, "the methods' range, as % of their mean": 7, "that resistivity along each axis, in r²SCAN": {"a": 3.22, "b": 2.55, "c": 4.46}, "that resistivity from the small cell, in r²SCAN": {"relaxed": 3.34, "with the host's atoms left on their sites": 2.75}, "the relaxed defect, in r²SCAN": {"nearest atoms' distances from it, Å (and those of their sites in the perfect crystal)": ["1 Si at 2.32 (2.26)", "2 Si at 2.35 (2.30)", "1 Si at 2.42 (2.37)", "2 Si at 2.44 (2.40)", "1 Ni at 2.67 (2.63)", "1 Ni at 2.69 (2.66)", "2 Ni at 2.74 (2.69)"], "largest move of a host atom, Å": 0.06, "swelling of the crystal at a fixed number of sites, Å³, from the stress": 4.6, "Bader charge, e": -1.19, "host atoms' median Bader charges, e": {"Ni": -0.52, "Si": 0.52}}, "search": {"starts": 1}}, {"defect": "Rh on the Si site", "the added resistivity in the dilute limit, in µΩ·cm per at.%, as a mean over directions": {"r²SCAN": 23.9, "PBEsol": 23.1, "RPBE": 23.3, "LAK": 24.5}, "the methods' range, as % of their mean": 6, "that resistivity along each axis, in r²SCAN": {"a": 15.7, "b": 22.2, "c": 34.0}, "that resistivity from the small cell, in r²SCAN": {"relaxed": 25.2, "with the host's atoms left on their sites": 33.2}, "the relaxed defect, in r²SCAN": {"nearest atoms' distances from it, Å (and those of their sites in the perfect crystal)": ["2 Ni at 2.45 (2.08)", "2 Si at 2.46 (2.64)", "2 Ni at 2.60 (2.47)", "1 Ni at 2.63 (2.61)", "1 Si at 2.63 (2.83)", "1 Ni at 2.65 (2.59)", "1 Si at 3.01 (3.16)"], "largest move of a host atom, Å": 0.37, "distance from the site's middle, Å": 0.36, "swelling of the crystal at a fixed number of sites, Å³, from the stress": 1.9, "Bader charge, e": -0.47, "host atoms' median Bader charges, e": {"Ni": -0.52, "Si": 0.52}}, "search": {"starts": 1}, "doubts": ["Some of these results are doubtful; see the notes after them."], "notes_on_the_results": {"doubts": ["In r²SCAN it lies 1.0 eV above two separate defects, Rh on the Ni site and Ni on the Si site, so it's probably only metastable against parting into those."]}}], "where it sits": {"about": "Each place's energy over the lowest one's, in eV, with any host atom that it replaces returned to the crystal. Vibrations are left out, and this doesn't say how much dissolves. The energies depend on the host's chemical potentials, and are given at the two outer bounds, where one of its own point defects costs nothing. A compound that forms a second phase first can stop an eV or more short of either. A functional is left out if those defects lack it, or if in it they would form by themselves. A place that is lowest at both bounds is lowest at any composition, and otherwise these don't settle it.", "at the bound that is rich in Ni": {"on the Ni site": {"r²SCAN": 0.0, "PBEsol": 0.0, "RPBE": 0.0}, "on the Si site": {"r²SCAN": 1.02, "PBEsol": 0.95, "RPBE": 0.96}}, "at the bound that is rich in Si": {"on the Ni site": {"r²SCAN": 0.0, "PBEsol": 0.0, "RPBE": 0.0}, "on the Si site": {"r²SCAN": 5.23, "PBEsol": 5.08, "RPBE": 4.7}}, "halfway between those": {"on the Ni site": {"r²SCAN": 0.0, "PBEsol": 0.0, "RPBE": 0.0}, "on the Si site": {"r²SCAN": 3.12, "PBEsol": 3.02, "RPBE": 2.83}}}, "series": ["The resistivity of Rh in place of an atom in conductors for wiring", "The resistivity of foreign atoms on the Ni site of NiSi", "The resistivity of foreign atoms on the Si site of NiSi"], "structures, in r²SCAN": {"crystal": {"primitive vectors, Å": [[0.0, -3.3428, 0.0], [-5.1118, 0.0, 0.0], [0.0, 0.0, -5.5733]], "atoms, Å": ["Ni -5.0729 -2.5071 -1.7332", "Ni -2.5949 -0.8357 -4.5198", "Ni -0.039 -0.8357 -3.8401", "Ni -2.517 -2.5071 -1.0535", "Si -4.1978 -2.5071 -5.1098", "Si -3.47 -0.8357 -2.3232", "Si -0.914 -0.8357 -0.4635", "Si -1.6419 -2.5071 -3.2501"], "supercell, in primitive vectors": [[-3, 2, 0], [-3, -2, 0], [3, 0, 2]]}, "Rh on the Ni site": {"place in the crystal, Å": [-5.073, -2.507, -1.733], "nearest atoms, from there": ["Rh -0.013 0 0.003", "Si -1.723 0 -1.562", "Si -0.967 1.711 1.308", "Si -0.967 -1.711 1.308", "Si 0.893 0 2.25", "Si 1.631 -1.687 -0.614", "Si 1.631 1.687 -0.614", "Ni 2.59 0 0.689", "Ni -2.594 0 0.681", "Ni -0.076 1.702 -2.14", "Ni -0.076 -1.702 -2.14", "Ni 0.003 -3.351 -0.001", "Ni 0.003 3.351 -0.001", "Si 0.872 0 -3.373", "Si 3.444 0 -1.525", "Ni -0.079 -1.685 3.491", "Ni -0.079 1.685 3.491", "Si -3.519 1.679 -0.593", "Si -3.519 -1.679 -0.593", "Si -1.683 3.341 -1.514", "Si -1.683 -3.341 -1.514", "Si 0.878 3.341 2.198", "Si 0.878 -3.341 2.198", "Ni 2.481 1.676 2.797", "Ni 2.481 -1.676 2.797", "Ni 2.488 -1.672 -2.797", "Ni 2.488 1.672 -2.797"]}, "Rh on the Si site": {"place in the crystal, Å": [-4.198, -2.507, -5.11], "nearest atoms, from there": ["Rh -0.193 0 0.3", "Ni 1.699 0 -1.521", "Ni -0.882 0 -2.257", "Si -1.719 -1.576 -0.818", "Si -1.719 1.576 -0.818", "Ni 1.668 -1.801 0.569", "Ni 1.668 1.801 0.569", "Ni -1.087 1.989 1.414", "Ni -1.087 -1.989 1.414", "Si -2.434 0 1.684", "Si 2.456 0 1.729", "Si 0.712 -1.696 2.71", "Si 0.712 1.696 2.71", "Si 0.729 1.649 -2.764", "Si 0.729 -1.649 -2.764", "Si 0.019 -3.339 -0.028", "Si 0.019 3.339 -0.028", "Ni -0.866 0 3.312", "Ni -3.422 0 -1.507", "Si 3.297 1.67 -0.95", "Si 3.297 -1.67 -0.95", "Ni -3.532 1.711 0.592", "Ni -3.532 -1.711 0.592", "Ni 1.699 3.355 -1.541", "Ni 1.699 -3.355 -1.541", "Ni -0.875 3.313 -2.188", "Ni -0.875 -3.313 -2.188"]}}, "run_times": ["r²SCAN relaxation of the perfect crystal in our DFT code (8 atoms): 19 s on 8 vCPUs (AMD EPYC).", "r²SCAN relaxations from several starts, without symmetry, in our DFT code, 2 runs (64 atoms): 480 to 824 s each on 16 vCPUs (AMD EPYC 9755, Intel Xeon).", "r²SCAN search for lower electronic states in our DFT code, 2 runs (64 atoms): 306 to 360 s each on 16 vCPUs (AMD EPYC, AMD EPYC 9R45).", "PBEsol stresses of the perfect crystal, for its volume, in our DFT code (8 atoms): 35 s on 8 vCPUs (AMD EPYC).", "PBEsol search for lower electronic states in our DFT code, 2 runs (64 atoms): 129 to 292 s each on 16 vCPUs (AMD EPYC 9R45, Intel Xeon 6975P-C).", "RPBE stresses of the perfect crystal, for its volume, in our DFT code (8 atoms): 35 s on 8 vCPUs (AMD EPYC).", "RPBE search for lower electronic states in our DFT code, 2 runs (64 atoms): 147 to 222 s each on 16 vCPUs (AMD EPYC, Intel Xeon).", "r²SCAN relaxation in our DFT code, 2 runs (192 atoms): 305 to 433 s each on 16 vCPUs (Intel Xeon).", "r²SCAN residual resistivity in our DFT code, 6 runs (64 to 192 atoms): 143 to 827 s each on 16 vCPUs (AMD EPYC, Intel Xeon, Intel Xeon 6975P-C).", "PBEsol residual resistivity in our DFT code, 2 runs (192 atoms): 241 to 264 s each on 16 vCPUs (AMD EPYC).", "RPBE residual resistivity in our DFT code, 2 runs (192 atoms): 279 to 647 s each on 16 vCPUs (AMD EPYC, Intel Xeon).", "LAK stresses of the perfect crystal, for its volume, in our DFT code (8 atoms): 39 s on 8 vCPUs (AMD EPYC).", "LAK residual resistivity in our DFT code, 2 runs (192 atoms): 364 to 1,111 s each on 16 vCPUs (AMD EPYC 9R45, Intel Xeon).", "r²SCAN single point on the perfect supercell in our DFT code, 2 runs (64 to 192 atoms): 13 to 29 s each on 16 vCPUs (AMD EPYC).", "PBEsol single point on the perfect supercell in our DFT code (192 atoms): 24 s on 16 vCPUs (AMD EPYC).", "RPBE single point on the perfect supercell in our DFT code (192 atoms): 25 s on 16 vCPUs (AMD EPYC).", "r²SCAN stresses of the perfect crystal, for its volume, in our DFT code (8 atoms): 59 s on 8 vCPUs (AMD EPYC)."]}